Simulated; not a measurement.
{"formula": "Ag3PO4", "space_group": "P-43n", "property": "relaxed structure and ground state", "method": {"name": "r²SCAN", "program": "dft", "in_general": "The crystal is relaxed with density functional theory in a plane-wave PAW code, using r²SCAN, a meta-GGA functional, with spin. DFT starts from a learned potential's guess (PET-MAD or PET-OMat) where that lies near the starting structure, and from the starting structure too where the guess goes far. A few collinear magnetic orders are tried wherever a moment survives, and the relaxation keeps the starting symmetry unless such an order lowers it. All this is at 0 K, for perfectly ordered crystals, without zero-point energy, spin–orbit coupling, a Hubbard U or long-range dispersion forces."}, "values": {"volume_Å3_per_atom": 13.63, "density_g_per_cm3": 6.37, "formation_energy_eV_per_atom": -1.222, "cohesive_energy_eV_per_atom": 4.14, "band_gap_eV": 0.59, "least_direct_gap_eV": 0.72, "magnetic_order": "none"}, "structure": {"cell": {"a": 6.019}, "sites": [["Ag", "6c", 0.25, 0.5, 0], ["P", "2a", 0, 0, 0], ["O", "8e", 0.1488, 0.1488, 0.1488]], "relaxed_in": "r²SCAN", "starting_structure": "a measured one from the Crystallography Open Database", "before_relaxation": {"space_group": "P-43n", "cell": {"a": 6.026}, "sites": [["Ag", "6c", 0.25, 0.5, 0], ["P", "2a", 0, 0, 0], ["O", "8e", 0.1486, 0.1486, 0.1486]]}}, "measured": ["Measured at an unlisted temperature: a = 6.026 Å (Masse et al., Zeitschrift für Kristallographie 144, 76, 1976; COD 1007043). The relaxed volume is 0.3% smaller. In the measured cell, the relaxed fractional coordinates put every atom within 0.01 Å of its measured place."], "notes_on_the_results": {"notes": ["Relaxed Ag₃PO₄: space group P-43n, 16 atoms in the primitive cell, 13.63 Å³ per atom, 6.37 g/cm³", "Neighbours: Ag has 4 O at 2.38 Å and 2 Ag at 3.01 Å [AgO₄, with angles of 94 and 150°]. P has 4 O at 1.55 Å. O has 1 P at 1.55 Å and 3 Ag at 2.38 Å.", "Formation energy: −1.222 eV per atom, from fcc Ag (space group Fm-3m), black P (space group Cmce; measured enthalpies usually start from red P or else from white P, which lies higher) and O₂ molecules.", "Magnetism: no moments. No lower state came from starting with parallel or opposed spins.", "Band gap (r²SCAN): 0.59 eV, indirect, from M to Γ. The least direct gap is 0.72 eV, at Γ."]}, "run_times": {"this_calculation": ["r²SCAN single point, 4 runs (16 atoms): from 8 s (54 k-points, light settings) to 43 s (256 k-points) on 4 vCPUs, summing to 83 s.", "r²SCAN relaxation (16 atoms, 5×5×5 k-mesh, 6 steps): 10 s on 4 vCPUs (AMD EPYC 9R45).", "r²SCAN single point with band energies, 3 runs (16 atoms, 5×5×5 k-mesh): from 7 s (bands at 6 k-points) to 16 s (bands at 36 k-points) on 4 vCPUs (AMD EPYC 9R45), summing to 36 s.", "Together these used 8.6 vCPU-minutes."]}}